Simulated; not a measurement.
{"formula": "Rb2UCl4F2", "space_group": "C2/m", "property": "refractive index and optical absorption", "method": {"name": "r²SCAN+U by independent particles, moved to HSE06's gap, without excitons, local fields, phonons or spin–orbit coupling", "program": "dft", "known_error": "We have no test on magnets, and in our tests on 54 other crystals with direct gaps over 1.2 eV, it missed the refractive index measured below the gap by 3% on average."}, "notes": ["In a magnet one shift for all transitions is crude, and those within an ion's own shell, which colour many such crystals, are missing. With uranium, spin–orbit coupling could lower the edge by anything from almost nothing to about 1.2 eV, and no value from this spectrum is corrected for that. If p, d or f levels of uranium form a band edge, spin–orbit coupling mixes them, which can brighten a weak or forbidden transition, though not one that parity forbids, and can shrink the spread between polarisations. r²SCAN+U misplaces the f levels of uranium, so the transitions from or to them are unreliable.", "Spin–orbit coupling, which is left out, splits a partly filled f shell, and may change the gap and this spectrum markedly.", "The onsets share the error of HSE06's gap. We have no test on such magnets, and in our tests on four magnetic dioxides of actinides HSE06 missed the measured gap by 0.3 eV on average.", "Coordinates of k are in the reciprocal axes of the conventional cell.", "The remaining notes are on the crystal's structure and ground state.", "The ground state's moments on uranium are the spins alone, without the orbital moments that spin–orbit coupling brings. The real moments on uranium, and their order, may be quite different, or they may vanish.", "In our tests on UO₂, CeO₂ and CeF₃, the gap in r²SCAN+U was about 1 to 3 eV too narrow (against the measured gaps in Chen and Kaltsoyannis, J. Phys. Chem. C 126, 11426, 2022; Lukens et al., Chemical Science, 2023; and Itoh et al., Journal of Luminescence, 2009).", "With spin–orbit coupling a gap in r²SCAN+U is usually too narrow, so it needn't be nearer the real one than the gap without.", "r²SCAN+U can choose the wrong magnetic order, or give one to a crystal that really has none."], "caution": "Some of these results are doubtful; see the notes after them.", "structure": {"cell": {"a": 11.606, "b": 7.66, "c": 5.657, "beta": 99.76}, "sites": [["Rb", "4i", 0.3356, 0, 0.6809], ["U", "2a", 0, 0, 0], ["Cl", "8j", 0.1053, 0.2563, 0.7906], ["F", "4i", 0.1391, 0, 0.2868]], "relaxed_in": "r²SCAN+U (U = 1 eV on uranium)", "starting_structure": "a calculated one from the Alexandria database"}, "values": {"refractive_index_at_long_wavelengths": 1.63, "electronic_permittivity": 2.66, "refractive_index_at_589_nm": 1.65, "refractive_index_at_589_nm_by_polarisation": {"at 50° from a": 1.6, "at 40° from c": 1.67, "along b": 1.68}, "birefringence_at_long_wavelengths": 0.073, "birefringence_at_589_nm": 0.081, "abbe_number": 47, "onset_of_direct_absorption_at_1_per_μm_eV": 5.29, "onset_above_band_gap_eV": 1.73, "onset_of_direct_absorption_at_10_per_μm_eV": 6.14, "direct_absorption_at_589_nm_per_μm": 0, "efficiency_of_an_ideal_solar_cell_0.5_μm_thick_by_direct_absorption_percent": 0.0}, "ground_state": {"method": "r²SCAN+U", "program": "dft", "energy_above_hull_meV_per_atom": 11, "magnetic_order": "ferromagnetic", "kind_of_order_is_decided_in_this_method": false}, "notes_on_the_results": {"notes": ["Every transition is moved up by 1.41 eV, which makes the least direct gap 3.60 eV, as in HSE06. The band gap in HSE06 is 3.56 eV, and without phonons nothing is absorbed between the two.", "The transition across r²SCAN+U's least direct gap, at the zone-boundary point k = (0, 0, 0.5), is forbidden or nearly so: its Kane energy 2|p|²/m is under 0.01 eV. No transition at that point up to 3.0 eV higher has a mean Kane energy of 1 eV.", "Direct absorption that is under 1 per μm, but can still matter in a thick piece, begins at the least direct gap of 3.60 eV.", "Some polarisation reaches 1 per μm at 4.18 eV, but from 4.24 to 5.22 eV none does, and only at 5.49 eV do they all. The first polarisation lies along b and the last perpendicular to the bc plane, 90° apart. In between, the strongest absorption falls back to 0.00 per μm, at 4.71 eV.", "Up to 11 eV, the mean ε₂, smoothed by 0.1 eV, has peaks of 1.0 at 6.5 eV, 2.0 at 8.1 eV, 2.5 at 9.8 eV and 4.2 at 10.8 eV.", "A weaker band lies below the main absorption, and the onset at 1 per μm may be either's.", "The remaining notes are on the crystal's structure and ground state.", "The magnetic order is undecided, since the lowest states are too close to rank with confidence.", "The gap depends on the order: in r²SCAN+U and on the same k-points, another state, with opposed spins and no net moment, has a gap that is 0.08 eV wider."]}, "run_times": {"this_property": ["HSE06 single point with band energies, 2 runs (9 atoms, 36 k-points, bands at 4 k-points, spin-polarised): 3.1 to 7.4 min each on 16 vCPUs (Intel Xeon).", "PBEsol+U single point, 3 runs (9 atoms, 12 k-points, spin-polarised): 10 to 22 s each on 4 vCPUs (Intel Xeon), summing to 45 s.", "PBEsol+U search for the lowest filling of the orbitals (9 atoms, 12 k-points, spin-polarised, light settings): 72 s on 4 vCPUs (Intel Xeon).", "r²SCAN+U single point with independent-particle optics, 2 runs (9 atoms, 180 k-points, spin-polarised): 32 s (1 k-point for the optics, 29 empty bands) and 6.7 min (57 empty bands, k·p interpolation between the k-points) on 16 vCPUs (Intel Xeon).", "Together these used 4.9 vCPU-hours."]}}